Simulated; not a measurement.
{"formula": "Sc3Ni8Sn", "space_group": "P3m1", "property": "magnetic ground state among collinear orders", "method": {"name": "r²SCAN", "program": "dft", "known_error": "On metals of V to Ni other than oxides and halides in our tests, it told rightly whether a magnet has a net moment or is an antiferromagnet in 82 of 96, made strong magnets' net moments 14% too large on average, and gave moments to 13 of 22 that have no magnetic order. Its competing phases and elements may have used any of our builds. Put on one zero, their energies agreed within 0.13 meV per atom in nine of ten, but about one magnetic run in fifty ended in another state."}, "notes": ["The moments are spins alone, and a site's is that within a sphere whose radius is about 0.4 of its atom's shortest bond.", "A label such as Sc3 counts that element's sites, in the structure's order.", "The values with spin–orbit coupling rest on a further run, with no atom moved and the spins started along c. All the others leave it out.", "Plain r²SCAN's moments in the antiferromagnetic metals that we tested were about right where the measured ones are large, but 1 to 2 μB too high where those are about 2 μB or less. Plain r²SCAN also gives moments, small or large, to many metals that have no magnetic order."], "caution": "Some of these results are doubtful; see the notes after them.", "values": {"magnetic_order": "antiferromagnetic", "kind_of_order_is_decided_in_this_method": false, "net_moment_μB_per_formula_unit": 0.0, "site_moments_μB": {"Sc3": [0.03, -0.03], "Ni1": [0.15, -0.15], "Ni2": [0.23, -0.23], "Ni4": [0.22, -0.22]}, "with_spin_orbit": {"sizes_of_spin_moments_μB": {"Ni": {"from": 0.01, "to": 0.23}}}, "without_it_on_the_same_k_points": {"sizes_of_spin_moments_μB": {"Ni": {"from": 0.01, "to": 0.23}}}, "list_of_orders": [{"order": "the ground state's order (spins opposed in all of the Ni2–Ni4 pairs at 6.07 Å)", "energy_meV_per_magnetic_atom": -1.4}, {"order": "parallel spins (0.2 μB on only 3/4 of the Ni)", "energy_meV_per_magnetic_atom": 0}, {"order": "no moments", "energy_meV_per_magnetic_atom": 1.1}]}, "structure": {"cell": {"a": 4.854, "c": 7.894}, "sites": [["Sc", "1a", 0, 0, 0], ["Sc", "1a", 0, 0, 0.3782], ["Sc", "1b", "1/3", "2/3", 0.52], ["Ni", "1c", "2/3", "1/3", 0.4369], ["Ni", "1c", "2/3", "1/3", 0.9415], ["Ni", "3d", 0.499, 0.501, 0.1935], ["Ni", "3d", 0.8336, 0.1664, 0.6892], ["Sn", "1b", "1/3", "2/3", 0.8885]], "relaxed_in": "r²SCAN", "starting_structure": "a calculated one from the Alexandria database"}, "ground_state": {"method": "r²SCAN", "program": "dft", "energy_above_hull_meV_per_atom": 23}, "notes_on_the_results": {"notes": ["By their coarse meshes of k-points, the list's energies can be several meV off.", "Another structure of this formula, one from Alexandria in space group R3m, lies 12 meV per atom below the crystal.", "The magnetic order is undecided, since the lowest states are too close to rank with confidence. One of them has a net moment of 0.7 μB per formula unit, and the values are for another. Spins are parallel out to 2.44 Å, and opposed in all of the Ni1–Ni2 pairs at 3.91 Å and in none at 3.98 Å. The spins form (001) layers 2.0 to 3.9 Å apart, three up and three down. DFT often gives a metal weak moments that the real one lacks, so this one's may not be real.", "This is the lowest state found from seven collinear starts. The list's distances and energies, per magnetic atom, are from rougher runs with fewer k-points, on the structure relaxed from parallel spins. With the full k-points, and relaxed only where that promised a gain, this state lies 1.4 meV per magnetic atom below parallel spins. Relaxing this order promised next to no gain, so its structure is the one to which the parallel start relaxed. The atoms that count as magnetic here are 5/8 of the Ni."]}}